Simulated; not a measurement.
{"formula": "TaV2Te6", "space_group": "C2/m", "property": "altermagnetism and spin splitting", "method": {"name": "r²SCAN+rVV10", "program": "dft", "known_error": "Its classing of a given order agreed with a second analysis for all 137 antiferromagnets in our tests, so it is as sure as the calculated order and structure."}, "notes": ["These values belong to the calculated collinear order, which may well not be the real one, and another order would have others.", "The values leave out spin–orbit coupling.", "The remaining notes are on the crystal's structure and ground state.", "r²SCAN+rVV10 can give a metal moments that are too large, or that the real one lacks, and can choose the wrong order."], "structure": {"cell": {"a": 14.685, "b": 3.653, "c": 9.296, "beta": 108.41}, "sites": [["Ta", "2a", 0, 0, 0], ["V", "4i", 0.3485, 0, 0.6849], ["Te", "4i", 0.0153, 0, 0.3081], ["Te", "4i", 0.2984, 0, 0.3727], ["Te", "4i", 0.3539, 0, 0.978]], "relaxed_in": "r²SCAN+rVV10", "starting_structure": "a calculated one, made by putting other elements into a structure from the Materials Project or the Crystallography Open Database and relaxing it with the learned potential PET-OMat"}, "values": {"is_altermagnet": false, "largest_spin_moment_within_a_sphere_μB": 1.74}, "ground_state": {"method": "r²SCAN+rVV10", "program": "dft", "energy_above_hull_meV_per_atom": 59, "magnetic_order": "antiferromagnetic"}, "notes_on_the_results": {"notes": ["In the calculated order, spins are parallel out to 4.15 Å, and opposed in all of the V–V pairs at 6.14 Å and in none at 6.42 Å. The real crystal's pattern can be another.", "It isn't an altermagnet, since a translation takes one spin's atoms to the other's, which makes the two spins' bands the same at every k-point. None of the orders that were searched is one."]}}